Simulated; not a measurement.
{"formula": "SnS2", "space_group": "P-3m1", "property": "point defect", "of": {"defect": "Nb on Sn's site"}, "method": {"name": "r²SCAN+rVV10 supercell at one k-point, searched from several starting structures in PBEsol, corrected for its size, and set against HSE06's band edges", "program": "VASP 6.6.1, with our DFT code for the band edges and the permittivity, our DFT code for the search for higher spins, and pydefect 0.10.1 for the correction", "known_error": "Twenty donors' levels were 0.15 eV from measured ones on average, but the seven deeper than 0.1 eV were 0.4 off and the worst 1.4; formation energies were 0.5 eV off for Schottky and Frenkel pairs, nearly all in halides, and a like calculation of neutral oxygen vacancies was 0.8 eV off."}, "notes": ["Charges from +1 to −3 were calculated, in a supercell of 54 atoms whose images lie 11.0 Å apart. There, at one mean-value k-point, away from Γ, VASP relaxed 16 defect structures with PBEsol, and then, with r²SCAN+rVV10, the best at each charge that the defect held. A relaxation stops, often at its first step in the second functional, once it is predicted to gain under 4 meV more in the first or 8 meV in the second, and that gain is counted. One that runs out of steps may have up to 50 meV left. The size correction (after Kumagai and Oba) uses a static permittivity of 5.6 to 17.0 by axis.", "Where Nb has a partly filled d or f shell, its levels are less sure, since r²SCAN misplaces such a shell.", "The remaining notes are on the crystal's structure and ground state.", "The gap in r²SCAN+rVV10 is typically 20 to 30% too narrow, by our tests."], "caution": "Some of these results are doubtful; see the notes after them.", "values": {"host_band_gap_eV": 2.32, "stable_charges": [1, 0, -1], "further_charges_may_be_stable": true, "transition_levels": [{"charges": "+1/0", "above_valence_band_eV": 1.23, "below_conduction_band_eV": 1.09}, {"charges": "0/-1", "above_valence_band_eV": 1.86, "below_conduction_band_eV": 0.46}], "formation_energy_with_fermi_level_at_valence_band_top_eV": {"+1": -0.29, "0": 0.93, "-1": 2.79}, "formation_energy_with_fermi_level_in_mid_gap_eV": 0.86, "growth_for_these_energies": {"favours_the_defect": "most", "chemical_potentials_from_elements_at_0_K_eV": {"Nb": -3.15, "Sn": -1.04}, "in_equilibrium_with": ["solid NbS₂ from the Materials Project"]}, "unpaired_electrons": {"+1": 0, "0": 1, "-1": 2}, "capture_of_a_carrier": {"charge_before": 0, "captures": "hole", "zero_phonon_line_eV": 1.23, "relaxation_energy_eV": 0.29, "mean_phonon_energy_meV": 25, "huang_rhys_factor": null, "classical_barrier_to_nonradiative_capture_eV": null, "emission_peak_if_radiative_eV": 0.94, "emission_width_at_300_K_eV": 0.3}}, "structure": {"cell": {"a": 3.661, "c": 5.965}, "sites": [["Sn", "1a", 0, 0, 0], ["S", "2d", "1/3", "2/3", 0.2455]], "relaxed_in": "r²SCAN+rVV10", "starting_structure": "a measured one from the Crystallography Open Database"}, "ground_state": {"method": "r²SCAN+rVV10", "program": "our DFT code", "energy_above_hull_meV_per_atom": 0, "magnetic_order": "none"}, "notes_on_the_results": {"notes": ["Aligned by the mean electrostatic potential, HSE06's valence-band top lies 0.39 eV below r²SCAN+rVV10's, and its conduction-band bottom 0.19 eV above r²SCAN+rVV10's, whose gap is 1.74 eV with the supercell's settings. These values leave out spin–orbit coupling, which hardly changes the ground state's gap. Unless it is said below, a deep level stays put while those edges move, so its depth changes by that edge's shift.", "At a charge of +1, it has 6 S at 2.35 to 2.72 Å, where Sn had 6 S at 2.57 Å, and lies 0.5 Å off the site. At a charge of 0, with one unpaired electron and 64% of the atoms' spin on one Nb, it has 6 S at 2.39 to 2.66 Å, where Sn had 6 S at 2.57 Å, and lies 0.3 Å off the site. At a charge of −1, with two unpaired electrons and 64% of the atoms' spin on one Nb, it has 6 S at 2.51 to 2.55 Å, where Sn had 6 S at 2.57 Å.", "Where a closed shell's last filled and first empty orbitals lay close in energy and were at least partly localised, our DFT code relaxed it in r²SCAN+rVV10 both without spin and as a triplet. For the charge of −1, where they lay 0.35 eV apart, the triplet was then relaxed in VASP too, and there it lies 0.22 eV lower than the closed shell, and so takes its place. For the charge of −3, where they lay 0.13 eV apart, the triplet puts an electron into the conduction band, and so isn't counted as a state of the defect; its total energy is 0.09 eV lower than the closed shell's. With the true, wider gap the defect might hold such a triplet, so the spin at −3 is unsure in r²SCAN+rVV10. No state with opposed spins and no net moment was sought.", "For the charge of −3 the higher spin is passed over only for how its spread carriers are counted. With the true, wider gap the defect might hold them otherwise than in r²SCAN+rVV10, and that spin might then be the lower. So the energy at a charge of −3 turns on that, and isn't settled.", "At a charge of 0 the defect can capture a hole from the valence-band top, which frees 1.23 eV. The atoms then move, by 2.6 amu^½ Å in mass-weighted distance, and give 0.29 eV to phonons, so the emission peaks at 0.94 eV. Of that relaxation, 0.13 eV is the correction for the cell's size, mostly for the ions' polarisation beyond it. The motion and its forces are only those within the cell. By the forces that set off that motion, the phonons' mean energy is 25 meV. That makes the band 0.20 eV wide at half its height in the cold, and 0.30 eV at 300 K. The classical barrier to capture and the Huang–Rhys factor are too sensitive to the small forces that were left on the initial structure to be given. Any error in HSE06's gap passes into these energies. Stiff modes rule the phonons' mean energy, so a Huang–Rhys factor made from it would be a lower bound. In our tests in GaN, this method's emission peaks were 0.15 to 0.9 eV too low.", "This method gives each carrier all of its band edge's move from r²SCAN to HSE06, or none of it, though a carrier may really take a part. Carriers in a wide orbital are given all of it, which raises the calculated state by 0.4 eV at a charge of −3, and may be too much. So the energy at a charge of −3 turns on that, and isn't settled.", "These numbers aren't settled, and are only for information. With the Fermi level at the valence-band top, the formation energy came out at 8.18 eV at a charge of −3.", "With the Fermi level less than 0.29 eV above the valence-band top its energy is below zero, so it would form until it had pushed the Fermi level back.", "Each charge's spin was chosen in PBEsol, unless a triplet was run as above, and at a k-point that splits degenerate levels, so a higher one may be the true one. Only the nearest neighbours are listed, so longer bonds may be left out."]}, "run_times": {"this_property": ["Our DFT code, r²SCAN single point, 2 runs (3 atoms): 3 s (196 k-points) and 4 s (700 k-points) on 4 vCPUs.", "Our DFT code, r²SCAN single point with band energies, 4 runs (3 atoms): from 3 s (196 k-points, bands at 32 k-points) to 7 s (288 k-points, bands at 4 k-points) on 4 vCPUs, summing to 18 s.", "Our DFT code, HSE06 single point with band energies (3 atoms, 196 k-points, bands at 3 k-points): 13 s on 16 vCPUs (AMD EPYC).", "Our DFT code, r²SCAN DFPT Γ-point phonons, permittivity and Born charges with their ground state (3 atoms, 243 k-points, further k-points of its own for the field's response): 20 s on 4 vCPUs (AMD EPYC).", "pydefect, finite-size charge corrections, 22 runs: 2 to 4 s each on 4 vCPUs, summing to 53 s.", "Our DFT code, r²SCAN+rVV10 relaxation of a supercell's atoms, to compare its spins, 4 runs (54 atoms, 1 k-point): from 51 s (5 steps) to 5.4 min (spin-polarised, 10 steps) on 4 vCPUs (Intel Xeon), summing to 9.2 min.", "Its runs, timed or not, include those on the perfect crystal, and any on an element, but not those behind its hull of competing phases."]}}